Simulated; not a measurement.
{"material": "amorphous SiO₂/largely crystalline HfO₂ with an oxide layer of 50% In and 50% Sc", "family": "dipole layers between amorphous silica and largely crystalline hafnia", "design": {"dopant": "In", "codopant": "Sc", "share": 50}, "added_cations_1e14_per_cm2": {"In": 3.63, "Sc": 3.63}, "method": "Learned potentials made this structure. NEP89 quenched the two films, and PET-MAD relaxed them, and then, with every mass set to 25 u, melted the middle of the stack at 5000 K, held it at 3200 K for 4.5 ps, cooled it to 1400 K in 9 ps and then to 100 K, and relaxed it. r²SCAN at 500 eV (PAW, Γ point, dipole correction) then relaxed it for up to 12 steps, towards 0.12 eV/Å. Atoms tagged 0 stayed where the potentials put them, and those tagged 2 moved as one body. The undoped stacks' and crystalline oxides' values were calculated beforehand in the DFT code, with the same PAW files. A threshold shift is the vacuum step of a blank, which is the same stack with a layer of HfO₂, less this stack's.", "check_against_measurements": "This method missed its check: for six elements, differences between mean shifts were 0.32 V off, where 0.25 was allowed and predicting no change gives 0.44. That supports a large change's direction, and not its size. The other quantities are unchecked. No measured shift was compared for In. Measured with Sc alone, in other stacks: −0.05 V for a whole film of its oxide, with fixed charge taken out (Adachi et al., ECS Transactions 11(4), 157, 2007).", "limits": "There is no silicon channel, gate metal or fixed charge, and the layer was put at the interface by hand. The potentials have no explicit long-range electrostatics. PET-MAD's energies favour large dipoles more than r²SCAN's do, so it probably exaggerates differences between layers. The slab's free faces can set its gap. The melt's height is fixed by an assumed volume for each oxide, which the added thickness mostly repeats.", "note": "This is one small glass. Its step scatters from glass to glass by 0.6 to 1.2 V, depending on the layer, so only the mean of many is a prediction. A state's shares are as the DFT code divides it among the atoms, and another division would give other shares.", "zero_of_the_shifts": "The blank only adds HfO₂ to HfO₂, which should shift nothing, yet its vacuum step lies 0.26 ± 0.05 V from that of the stack with no layer, for an unknown cause. So the zero of these shifts is unsure by about that much, and those from the blank were mostly more negative than the measured ones. This layer's mean shift is negative from the blank and positive from the stack with no layer, so the calculation doesn't show which way it moves a threshold.", "threshold_shift_of_all_cells_V": {"mean": -0.08, "standard_error": 0.066, "cells": 127, "mean_from_the_stack_with_no_layer": 0.192}, "r2SCAN": {"vacuum_step_hafnia_less_silica_eV": -2.21, "slab_gap_eV": 3.113, "highest_filled_state_shares": {"O": 0.95, "Si": 0.03, "Hf": 0.0, "In": 0.01, "Sc": 0.0}, "lowest_empty_state_shares": {"O": 0.47, "Si": 0.0, "Hf": 0.08, "In": 0.4, "Sc": 0.05}, "threshold_shift_V": 0.622, "largest_force_left_eV_per_angstrom": 0.087, "dopants": {"In": {"effective_coordination_number": 4.69, "oxygen_bond_angstrom": 2.131, "share_of_its_oxygens_on_Si": 0.22, "share_of_its_oxygens_on_Hf": 0.72}, "Sc": {"effective_coordination_number": 5.12, "oxygen_bond_angstrom": 2.09, "share_of_its_oxygens_on_Si": 0.15, "share_of_its_oxygens_on_Hf": 0.8}}, "Si_O_Si_bridges": 45, "oxygens_on_one_Si": 6, "O_O_bonds": 0}, "structure_from_the_learned_potentials": {"cell_angstrom": [10.5, 10.5, 29.0], "elements": "O Si O O Si O O O O O O O Si Si O O Si Si O O Si O O O O O O Si Si O Si Si O Si Si Si O Si O O O Si Si O O O O O Si Si O O Si Si O O O O O O Si O O O O Si O O O O Si O O O O Hf O O Hf O O O O O O O Hf O O O O O O Hf O O O O Hf O O O Hf Hf O O Hf Hf O O O O O O O O Hf O Hf O Hf Hf O Hf O Hf O Hf O Hf Hf O Hf O O Hf O Hf Hf O O Hf O Hf In O O O O O Sc Sc O In O In In O O O Sc Sc O O", "tags": "11101010001001110000010010011111101100010101111100010010000101001011001012222211221111222121212211221211112221111112122212222121211121212221121111111111111111111111", "positions_angstrom": [[2.01, 5.513, 9.928], [1.917, 6.582, 11.149], [10.402, 1.364, 10.462], [10.174, 3.996, 5.383], [6.438, 1.73, 11.957], [6.128, 1.006, 5.86], [5.848, 1.764, 10.422], [4.032, 7.667, 8.484], [0.287, 7.834, 7.698], [8.171, 8.088, 8.048], [5.908, 0.282, 12.484], [9.475, 1.37, 5.774], [5.433, 10.312, 6.755], [2.909, 4.194, 9.646], [9.931, 8.421, 10.008], [8.567, 10.072, 11.364], [9.619, 8.668, 8.448], [2.504, 10.096, 7.016], [2.319, 4.42, 5.761], [2.261, 8.677, 6.214], [0.765, 8.012, 6.154], [6.949, 6.996, 10.132], [1.303, 0.606, 6.643], [10.314, 9.224, 5.543], [7.077, 5.53, 12.316], [5.412, 8.695, 6.437], [7.575, 3.194, 5.684], [3.654, 4.746, 12.47], [4.979, 9.42, 12.19], [3.936, 4.119, 10.961], [7.081, 7.059, 11.743], [8.869, 1.033, 10.785], [10.102, 4.015, 9.964], [4.936, 7.294, 7.18], [6.357, 4.563, 13.414], [0.524, 2.855, 10.647], [6.409, 2.52, 7.987], [6.594, 1.3, 9.048], [6.242, 6.45, 7.627], [1.95, 2.892, 9.85], [8.523, 5.543, 8.606], [9.515, 8.797, 11.529], [10.264, 0.127, 6.428], [8.135, 1.134, 9.365], [0.628, 6.329, 12.108], [3.833, 9.434, 13.29], [5.962, 8.092, 12.304], [6.975, 7.644, 16.432], [9.132, 2.937, 6.091], [0.816, 5.0, 6.015], [6.099, 10.469, 8.238], [2.192, 8.012, 10.463], [6.217, 2.586, 6.362], [9.75, 4.507, 8.48], [3.128, 6.246, 12.172], [9.269, 3.171, 7.695], [0.504, 5.069, 7.613], [4.152, 6.164, 6.303], [0.719, 6.55, 5.45], [4.384, 9.39, 10.632], [3.755, 4.588, 6.534], [4.857, 5.109, 13.467], [2.544, 9.824, 8.608], [3.454, 4.271, 8.098], [8.554, 7.629, 12.186], [7.463, 6.754, 8.62], [6.11, 2.984, 12.961], [8.06, 1.94, 11.864], [3.888, 0.28, 6.614], [4.923, 3.544, 6.035], [3.329, 8.732, 9.558], [9.679, 10.195, 7.89], [3.986, 5.948, 17.955], [2.848, 2.398, 21.597], [0.122, 2.39, 21.792], [4.252, 7.639, 22.087], [2.88, 0.641, 23.548], [8.132, 0.642, 23.549], [0.321, 4.108, 17.479], [9.222, 9.292, 17.896], [0.116, 5.886, 21.796], [8.126, 4.14, 23.563], [1.774, 7.351, 14.746], [6.717, 2.754, 18.148], [4.066, 0.718, 19.957], [4.099, 2.216, 17.879], [9.499, 4.137, 22.088], [2.876, 4.138, 23.558], [0.442, 0.635, 23.607], [9.039, 4.019, 16.371], [2.84, 5.884, 21.6], [6.847, 0.488, 16.62], [8.089, 5.884, 21.602], [8.026, 6.063, 19.423], [8.099, 2.4, 21.602], [0.123, 9.384, 21.789], [6.851, 7.881, 19.253], [1.521, 7.739, 19.506], [1.59, 2.389, 23.18], [8.129, 7.637, 23.553], [2.688, 3.87, 13.469], [5.688, 7.644, 23.617], [5.38, 7.531, 17.729], [0.768, 0.553, 17.06], [4.637, 9.449, 18.057], [8.88, 4.202, 19.88], [4.252, 4.141, 22.087], [6.841, 2.392, 23.184], [5.369, 9.389, 21.796], [1.326, 9.098, 17.101], [9.33, 0.598, 20.055], [9.263, 6.124, 17.778], [9.357, 7.633, 19.923], [4.105, 4.096, 19.806], [4.028, 7.565, 19.934], [0.438, 7.638, 23.612], [5.044, 4.118, 17.978], [5.692, 0.641, 23.61], [9.504, 7.635, 22.085], [5.685, 4.14, 23.616], [8.131, 9.422, 19.584], [4.258, 0.642, 22.084], [2.877, 7.637, 23.555], [6.836, 5.89, 23.188], [5.373, 2.393, 21.795], [8.272, 2.263, 19.503], [5.366, 5.892, 21.801], [0.176, 7.734, 18.032], [2.847, 9.388, 21.599], [2.616, 5.987, 19.461], [8.347, 5.96, 15.813], [1.5, 4.091, 19.322], [1.589, 9.385, 23.18], [0.148, 9.035, 12.618], [8.099, 9.388, 21.6], [2.628, 2.284, 19.355], [0.435, 4.136, 23.614], [9.509, 0.637, 22.082], [6.839, 9.389, 23.182], [9.678, 2.228, 18.056], [9.592, 5.694, 14.284], [1.585, 5.884, 23.184], [6.517, 5.535, 18.172], [5.461, 0.753, 18.19], [2.908, 9.141, 15.077], [9.563, 0.558, 15.875], [6.981, 4.768, 14.882], [1.597, 2.512, 17.27], [6.887, 0.543, 19.538], [2.274, 0.657, 15.625], [2.688, 2.826, 15.468], [2.97, 9.365, 19.497], [0.453, 3.043, 12.222], [2.875, 6.011, 15.923], [1.244, 4.301, 15.585], [8.221, 2.116, 16.404], [0.602, 4.576, 13.448], [1.651, 0.549, 18.989], [1.35, 6.017, 17.607], [9.416, 7.854, 15.573], [0.021, 7.499, 13.838], [8.244, 9.343, 16.144], [4.014, 4.157, 16.174], [4.103, 7.733, 16.116]]}, "structure_after_r2SCAN": {"cell_angstrom": [10.5, 10.5, 29.0], "elements": "O Si O O Si O O O O O O O Si Si O O Si Si O O Si O O O O O O Si Si O Si Si O Si Si Si O Si O O O Si Si O O O O O Si Si O O Si Si O O O O O O Si O O O O Si O O O O Si O O O O Hf O O Hf O O O O O O O Hf O O O O O O Hf O O O O Hf O O O Hf Hf O O Hf Hf O O O O O O O O Hf O Hf O Hf Hf O Hf O Hf O Hf O Hf Hf O Hf O O Hf O Hf Hf O O Hf O Hf In O O O O O Sc Sc O In O In In O O O Sc Sc O O", "tags": "11101010001001110000010010011111101100010101111100010010000101001011001012222211221111222121212211221211112221111112122212222121211121212221121111111111111111111111", "positions_angstrom": [[2.069, 5.503, 9.861], [2.021, 6.592, 11.044], [10.407, 1.346, 10.356], [10.174, 3.996, 5.383], [6.439, 1.777, 11.898], [6.128, 1.006, 5.86], [5.828, 1.813, 10.388], [4.032, 7.667, 8.484], [0.287, 7.834, 7.698], [8.171, 8.088, 8.048], [5.948, 0.318, 12.419], [9.475, 1.37, 5.774], [5.433, 10.312, 6.755], [2.965, 4.181, 9.622], [9.92, 8.484, 10.015], [8.671, 10.139, 11.539], [9.619, 8.668, 8.448], [2.504, 10.096, 7.016], [2.319, 4.42, 5.761], [2.261, 8.677, 6.214], [0.765, 8.012, 6.154], [6.957, 6.99, 10.132], [1.303, 0.606, 6.643], [10.314, 9.224, 5.543], [7.137, 5.556, 12.325], [5.412, 8.695, 6.437], [7.575, 3.194, 5.684], [3.795, 4.815, 12.305], [5.055, 9.439, 12.091], [4.108, 4.176, 10.826], [7.144, 7.078, 11.73], [8.896, 1.04, 10.796], [10.155, 4.005, 9.956], [4.936, 7.294, 7.18], [6.403, 4.574, 13.391], [0.559, 2.809, 10.61], [6.409, 2.52, 7.987], [6.594, 1.3, 9.048], [6.242, 6.45, 7.627], [2.025, 2.884, 9.904], [8.523, 5.543, 8.606], [9.576, 8.822, 11.553], [10.264, 0.127, 6.428], [8.106, 1.026, 9.407], [0.76, 6.261, 12.003], [3.858, 9.453, 13.119], [6.052, 8.136, 12.287], [7.399, 7.63, 16.042], [9.132, 2.937, 6.091], [0.816, 5.0, 6.015], [6.099, 10.469, 8.238], [2.206, 8.051, 10.42], [6.217, 2.586, 6.362], [9.75, 4.507, 8.48], [3.302, 6.317, 11.994], [9.269, 3.171, 7.695], [0.504, 5.069, 7.613], [4.152, 6.164, 6.303], [0.719, 6.55, 5.45], [4.476, 9.39, 10.542], [3.755, 4.588, 6.534], [4.919, 5.213, 13.418], [2.544, 9.824, 8.608], [3.454, 4.271, 8.098], [8.616, 7.637, 12.16], [7.463, 6.754, 8.62], [6.076, 3.028, 12.896], [8.06, 2.013, 11.807], [3.888, 0.28, 6.614], [4.923, 3.544, 6.035], [3.36, 8.753, 9.528], [9.679, 10.195, 7.89], [4.505, 5.825, 17.505], [3.408, 2.311, 21.108], [0.682, 2.303, 21.302], [4.812, 7.552, 21.598], [3.44, 0.554, 23.059], [8.692, 0.555, 23.059], [0.654, 4.048, 17.186], [9.822, 9.379, 17.484], [0.676, 5.799, 21.307], [8.686, 4.054, 23.073], [2.101, 7.185, 14.514], [7.164, 2.636, 17.726], [4.598, 0.648, 19.487], [4.575, 2.114, 17.385], [10.059, 4.05, 21.598], [3.436, 4.051, 23.068], [1.001, 0.548, 23.117], [9.312, 3.935, 16.1], [3.399, 5.797, 21.111], [7.304, 0.357, 16.196], [8.649, 5.797, 21.112], [8.506, 5.989, 18.994], [8.659, 2.313, 21.112], [0.682, 9.298, 21.299], [7.381, 7.799, 18.8], [2.047, 7.662, 19.004], [2.15, 2.302, 22.69], [8.689, 7.55, 23.063], [2.817, 3.89, 13.208], [6.247, 7.557, 23.128], [5.784, 7.477, 17.353], [1.098, 0.521, 16.771], [5.062, 9.398, 17.581], [9.438, 4.09, 19.363], [4.812, 4.054, 21.597], [7.401, 2.305, 22.695], [5.928, 9.302, 21.306], [1.861, 9.071, 16.716], [9.843, 0.528, 19.587], [9.768, 5.972, 17.415], [9.883, 7.553, 19.429], [4.667, 3.963, 19.314], [4.586, 7.487, 19.419], [0.997, 7.551, 23.123], [5.53, 4.01, 17.449], [6.252, 0.554, 23.12], [10.064, 7.548, 21.595], [6.245, 4.054, 23.126], [8.653, 9.346, 19.112], [4.818, 0.556, 21.594], [3.437, 7.55, 23.065], [7.396, 5.803, 22.698], [5.933, 2.306, 21.305], [8.742, 2.156, 19.033], [5.925, 5.805, 21.312], [0.64, 7.634, 17.507], [3.406, 9.301, 21.11], [3.097, 5.904, 18.976], [8.565, 5.869, 15.642], [2.009, 4.054, 18.976], [2.148, 9.298, 22.69], [0.253, 8.992, 12.607], [8.658, 9.301, 21.11], [3.134, 2.234, 18.894], [0.994, 4.049, 23.124], [10.069, 0.55, 21.592], [7.399, 9.302, 22.692], [10.111, 2.052, 17.57], [9.674, 5.675, 14.044], [2.145, 5.798, 22.694], [7.064, 5.441, 17.669], [5.93, 0.678, 17.76], [3.151, 9.054, 14.937], [9.976, 0.476, 15.394], [7.053, 4.66, 14.859], [2.004, 2.457, 17.025], [7.39, 0.433, 19.088], [2.52, 0.67, 15.301], [2.899, 2.704, 15.114], [3.414, 9.302, 19.002], [0.448, 2.886, 12.2], [3.394, 5.881, 15.43], [1.378, 4.084, 15.285], [8.621, 2.02, 15.908], [0.686, 4.49, 13.297], [2.142, 0.47, 18.633], [1.832, 5.901, 17.176], [9.96, 7.736, 15.539], [0.322, 7.392, 13.709], [8.744, 9.325, 15.716], [4.28, 4.01, 15.781], [4.522, 7.645, 15.742]]}, "run_times": ["melt and quench of 2 cells with the learned potential PET-MAD, 64 runs (164 atoms): 2,557 to 7,213 s each on 4 vCPUs (AMD EPYC, Intel Xeon).", "r²SCAN relaxation, 128 runs (164 atoms): 101 to 719 s each on 16 vCPUs (AMD EPYC, Intel Xeon).", "HSE06 single point, 4 runs (164 atoms): 594 to 761 s each on 16 vCPUs (AMD EPYC, Intel Xeon)."]}